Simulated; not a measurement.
{"formula": "Sn3N4", "space_group": "Fd-3m", "property": "point defect", "of": {"defect": "Nd on Sn's site", "site": ["Sn", "8a", 0.125, 0.125, 0.125]}, "method": {"name": "r²SCAN supercell at one k-point, searched from several starting structures in PBEsol, corrected for its size, and set against HSE06's band edges, with the 4f electrons of Nd held in the core, as many as Nd³⁺ has", "program": "VASP 6.6.1, with our DFT code for the band edges and the permittivity, and pydefect 0.10.1 for the correction", "known_error": "This sort of defect wasn't checked systematically, but donors' levels deeper than 0.1 eV were 0.4 eV from measured ones on average, and anion vacancies' 0.6 eV; any level at which the 4f shell of Nd gains or loses an electron is missing, and so is any charge that needs one; formation energies were 0.5 eV off for Schottky and Frenkel pairs, nearly all in halides, and a like calculation of neutral oxygen vacancies was 0.8 eV off."}, "notes": ["The 4f electrons of Nd are held in the core, so any band edge, level or trapping that they would bring is left out.", "Only the nearest neighbours are listed, so longer bonds may be left out."], "caution": "Some of these results are doubtful; see the notes after them.", "structure": {"origin_choice": 2, "cell": {"a": 9.037}, "sites": [["Sn", "8a", 0.125, 0.125, 0.125], ["Sn", "16d", 0.5, 0.5, 0.5], ["N", "32e", 0.259, 0.259, 0.259]], "relaxed_in": "r²SCAN", "starting_structure": "a calculated one from the Materials Project"}, "values": {"host_band_gap_eV": 1.64, "stable_charges": [0, -1], "transition_levels": [{"charges": "0/-1", "above_valence_band_eV": 0.07, "below_conduction_band_eV": 1.56, "kind": "shallow acceptor"}], "formation_energy_with_fermi_level_at_valence_band_top_eV": {"+1": 2.58, "0": 2.49, "-1": 2.56}, "formation_energy_with_fermi_level_in_mid_gap_eV": 1.75, "growth_for_these_energies": {"chemical_potentials_from_elements_at_0_K_eV": {"Nd": -3.18, "Sn": 0.0}, "in_equilibrium_with": ["the phases into which the crystal would decompose, in its place", "elemental Sn", "solid NdN from the Materials Project"]}}, "ground_state": {"method": "r²SCAN", "program": "our DFT code", "energy_above_hull_meV_per_atom": 89, "magnetic_order": "none"}, "notes_on_the_results": {"notes": ["Charges from +1 to −1 were calculated, in a supercell of 84 atoms whose images lie 11.1 Å apart. There, at one mean-value k-point, away from Γ, VASP relaxed eleven defect structures with PBEsol, and then, with r²SCAN, the best at each charge that the defect held. A relaxation stops, often at its first step in the second functional, once it is predicted to gain under 4 meV more in the first or 8 meV in the second, and that gain is counted. One that runs out of steps may have up to 50 meV left. The size correction (after Kumagai and Oba) uses a static permittivity of 15.4. Of two sites it is on the one that is lowest at a charge of −1, by 1.36 eV in PBEsol. Its other charges were started only there, and on another site its levels may differ.", "Aligned by the mean electrostatic potential, HSE06's valence-band top lies 0.55 eV below r²SCAN's, and its conduction-band bottom 0.13 eV above r²SCAN's, whose gap is 0.96 eV with the supercell's settings. These values leave out spin–orbit coupling, which hardly changes the ground state's gap. Unless it is said below, a deep level stays put while those edges move, so its depth changes by that edge's shift.", "The level (0/−1) is shallow: no deeper state of its hole was found by a search that began in PBEsol, and a hydrogen-like model with a calculated band mass of 1.3 free-electron masses binds it by roughly 0.074 eV. No positive state was found to be stable in the gap (though the crossing (+1/−1) lies only 0.01 eV inside the valence band).", "At a charge of −1, it has 4 N at 2.29 Å, where Sn had 4 N at 2.10 Å.", "At a charge of +1 it or the atoms near it can rearrange, but the best such structure that was found misses being stable by 0.09 eV where it comes nearest: it has 4 N at 2.27 to 2.32 Å, where Sn had 4 N at 2.10 Å, and one N atom has moved 1.0 Å off its site, and two N have formed a bond of 1.59 Å.", "By these energies the crystal can't form from N₂ at 1000 K and 1 bar (−1.03 eV for N), so, of the growths that its competing phases allow, the one that needs the least of that gas is taken, whether or not it is the best. These energies put the crystal 80 meV per atom above its competing phases of other formulas, so it is taken as level with them, which narrows the chemical potentials' range or fixes them.", "No growth is in equilibrium with so unstable a crystal. Its own atoms' chemical potentials are on average 0.08 eV higher than those that are used, and one element's may be many times that, which would shift the formation energies, but not the levels.", "The remaining notes are on the crystal's structure and ground state.", "At its size, the gap in r²SCAN is typically 20 to 40% too narrow, by our tests, and can be under half the real one."]}, "run_times": {"this_property": ["Our DFT code, HSE06 single point with band energies (14 atoms, 5×5×5 k-mesh, bands at 1 k-point): 50 s on 16 vCPUs (AMD EPYC).", "Our DFT code, r²SCAN single point with band energies (14 atoms, 5×5×5 k-mesh, bands at 4 k-points): 6 s on 4 vCPUs (AMD EPYC).", "Our DFT code, r²SCAN DFPT Γ-point phonons, permittivity and Born charges with their ground state (14 atoms, 5×5×5 k-mesh, 7×7×7 k-mesh for the density and further k-points of its own for the field's response): 85 s on 4 vCPUs (AMD EPYC 9R45).", "pydefect, finite-size charge corrections, 11 runs: 2 to 4 s each on 4 vCPUs, summing to 30 s.", "Its runs, timed or not, include those on the perfect crystal, and any on an element, but not those behind its hull of competing phases."]}}